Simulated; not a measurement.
{"formula": "LaPt6B2", "space_group": "P6/mmm", "property": "plasma frequency and Fermi velocity", "method": {"name": "r²SCAN", "program": "The DFT code and BoltzTraP2 26.3.1", "known_error": "In our tests on 28 metals, its plasma frequencies missed the measured ones by 13% in the median and were mostly too high, most of all in the magnets Fe and FeSn, at 1.7 and 2.6 times the measured."}, "notes": ["BoltzTraP2 interpolated the bands from 270 irreducible k-points. The sums over the Fermi surface are at 300 K, without spin–orbit coupling. The plasma frequency is Drude's, unscreened. All electrons are taken to have one mean free path λ, which isn't calculated. Correlations that make electrons heavier are left out."], "values": {"plasma_frequency_eV": 5.31, "rms_fermi_velocity_1e5_m_per_s": 7.94, "resistivity_times_mean_free_path_1e-16_ohm_m2": 14.6, "lowest_plasma_frequency_eV": 4.67, "highest_plasma_frequency_eV": 5.6, "resistivity_times_mean_free_path_along_best_axis_1e-16_ohm_m2": 14.0, "resistivity_times_mean_free_path_along_worst_axis_1e-16_ohm_m2": 16.0}, "structure": {"cell": {"a": 5.634, "c": 5.527}, "sites": [["La", "1a", 0, 0, 0], ["Pt", "6i", 0.5, 0, 0.248], ["B", "2d", "1/3", "2/3", 0.5]], "relaxed_in": "r²SCAN", "starting_structure": "a calculated one from the Alexandria database"}, "ground_state": {"method": "r²SCAN", "program": "dft", "energy_above_hull_meV_per_atom": 0, "magnetic_order": "none"}, "notes_on_the_results": {"notes": ["The plasma frequency is 5.60 eV in the ab plane and 4.67 along c, with a root mean square of 5.31. On their own k-mesh, these sums have 0.29 states per eV and atom at the Fermi level.", "The resistivity times λ is 14.0 × 10⁻¹⁶ Ω m² in the ab plane and 16.0 along c, with a harmonic mean of 14.6."]}, "run_times": {"this_property": ["r²SCAN single point with band energies, 2 runs (9 atoms, 7×7×7 k-mesh): 13 s (bands at 50 k-points) and 21 s (bands at 133 k-points) on 4 vCPUs (AMD EPYC).", "r²SCAN single point with band energies, 3 runs (9 atoms, 7×7×7 k-mesh): from 10 s (bands at 270 k-points) to 12 s (bands at 320 k-points) on 16 vCPUs (AMD EPYC), summing to 34 s.", "BoltzTraP2, band interpolation and Boltzmann transport, 3 runs (9 atoms, 7 bands): from 15 s (133 irreducible k-points) to 19 s (270 irreducible k-points) on 4 vCPUs (AMD EPYC), summing to 51 s.", "Together these used 15 vCPU-minutes."]}}